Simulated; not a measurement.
{"material": "amorphous Ge₃₇Se₄₉Te₁₄", "nominal_atomic_percent": {"Ge": 37.0, "Se": 49.0, "Te": 14.0}, "how_its_cells_were_made": "A learned potential (a NEP) cooled 6 melts of about 100 atoms (starting temperature 1200 K) at 0.7 K/ps, under 0.3 GPa, and another, PET-MAD, annealed them. VASP, in r²SCAN+rVV10 without spin, then relaxed each glass's atoms and volume at 0 K. The melts were cooled under a load, which was chosen to bring six trial glasses near their measured densities. So fast a quench leaves more disorder than a real glass has, and the composition may really crystallise or unmix.", "cell": "Number 3 of 6. One cell's values scatter about the glass's.", "atoms_in_the_cell": {"Ge": 37, "Se": 49, "Te": 14}, "structure": {"method": "A learned potential's quench, last relaxed in r²SCAN+rVV10 by our DFT code.", "cubic_cell_side_angstrom": 14.389, "positions_angstrom": {"Ge": [[9.51, 2.76, 3.46], [7.42, 12.17, 11.34], [3.87, 8.92, 11.72], [10.55, 14.1, 13.73], [5.37, 4.25, 5.22], [3.4, 2.45, 14.17], [8.95, 12.09, 3.71], [12.93, 7.12, 0.55], [2.47, 3.42, 7.16], [4.82, 5.84, 7.16], [11.31, 0.33, 5.53], [12.65, 6.44, 9.0], [8.52, 10.35, 6.88], [13.34, 0.41, 12.2], [2.08, 12.67, 12.14], [1.0, 7.63, 3.42], [12.37, 6.43, 3.67], [2.19, 7.79, 1.2], [5.89, 8.38, 1.28], [8.14, 11.18, 0.67], [6.48, 1.04, 11.44], [11.53, 9.34, 8.27], [8.86, 4.77, 4.71], [2.92, 13.68, 3.11], [7.01, 2.24, 14.3], [3.54, 3.18, 10.37], [12.99, 3.9, 11.37], [7.95, 1.65, 6.41], [2.86, 10.22, 8.85], [14.16, 11.57, 10.12], [5.6, 8.09, 8.03], [10.42, 6.21, 12.28], [3.45, 10.09, 3.38], [2.47, 3.05, 3.47], [0.71, 0.28, 5.75], [4.06, 1.57, 6.4], [2.0, 0.18, 14.05]], "Se": [[13.16, 14.39, 7.04], [1.84, 9.21, 4.92], [2.4, 10.18, 1.23], [6.56, 14.37, 13.58], [2.4, 8.16, 9.82], [8.0, 7.22, 1.19], [13.62, 8.26, 7.85], [11.17, 13.02, 3.88], [11.72, 2.34, 4.31], [0.55, 13.88, 10.5], [3.67, 13.36, 0.94], [7.81, 1.25, 4.1], [3.52, 5.07, 3.74], [12.15, 5.14, 1.68], [0.02, 5.97, 4.8], [1.45, 2.79, 1.4], [7.18, 3.22, 12.12], [2.42, 5.77, 7.3], [6.01, 0.69, 7.43], [6.84, 5.46, 3.74], [9.73, 0.33, 7.31], [11.51, 4.19, 13.18], [4.17, 1.34, 3.92], [8.38, 3.94, 6.92], [5.38, 8.7, 3.58], [7.8, 13.19, 1.92], [2.6, 14.08, 7.02], [11.17, 0.46, 11.34], [7.97, 14.21, 10.08], [14.1, 5.91, 10.83], [7.52, 8.19, 6.55], [0.19, 2.44, 12.43], [0.95, 11.29, 8.0], [13.16, 8.53, 2.57], [10.78, 10.18, 6.13], [13.03, 13.65, 14.2], [4.52, 10.05, 7.17], [6.02, 10.31, 14.3], [4.2, 0.9, 10.67], [0.69, 10.68, 12.16], [1.49, 2.73, 9.18], [4.2, 12.11, 4.32], [0.81, 2.73, 5.35], [4.24, 6.87, 0.4], [5.28, 3.19, 1.17], [7.53, 12.09, 5.61], [11.41, 8.13, 13.51], [0.71, 7.05, 13.91], [12.64, 4.53, 7.61]], "Te": [[4.12, 11.69, 10.65], [9.28, 9.77, 2.55], [9.67, 11.48, 12.95], [8.56, 10.49, 9.48], [6.15, 8.03, 10.59], [11.65, 2.93, 9.36], [0.37, 13.68, 3.4], [10.31, 7.43, 9.71], [9.39, 2.75, 0.88], [10.33, 6.89, 5.17], [5.55, 4.12, 9.03], [11.56, 11.53, 9.75], [3.12, 4.52, 12.52], [7.86, 6.28, 13.2]]}}, "density": {"method": "The volume that VASP's r²SCAN+rVV10 gave after the learned potential's quench.", "known_error": "It was about 4% under the measured density in 32 chalcogenide glasses and films.", "g_per_cm3": 4.65}, "thermal_conductivity": {"method": "Calculated by the harmonic theory of Allen and Feldman, in r²SCAN+rVV10 without spin, by our plane-wave PAW DFT code. That relaxed the cell's atoms again at its volume, to 0.003 eV/Å, and found its force constants by perturbation theory, at 300 eV and Γ. They were interpolated to 4×4×4 wavevectors, with the long-ranged forces of the Born charges. A mode's diffusivity sums its couplings to the others by the heat flux, and we gave that sum's delta function a Gaussian's standard deviation of 0.39 meV, which is four spacings of the lower half of the modes. The modes have Bose–Einstein statistics, and the structure is frozen at every temperature. Anharmonicity, the long free paths of sound waves, any electrons' heat and a film's interfaces are left out.", "known_error": "It usually reads low, and it failed its check on changes. For about 35 chalcogenide glasses and films at room temperature, it gave a median of about 0.75 of the measured value, and 0.6 to 1.15 for eight in ten. Most bulk selenides read about 0.7, as did Ge₂Sb₂Te₅, the best-measured film, while one laboratory's films and two Te-rich glasses mostly read high. It followed the changes among bulk Ge–Ga–Se glasses, but among like tellurides it did worse than assuming none. Other temperatures are unchecked, and many such glasses soften or crystallise below 600 K.", "at_300_k_w_per_m_k": 0.159, "along_x_y_and_z_at_300_k_w_per_m_k": [0.17, 0.158, 0.15], "by_temperature_w_per_m_k": {"100 K": 0.142, "150 K": 0.152, "200 K": 0.156, "250 K": 0.158, "300 K": 0.159, "400 K": 0.16, "500 K": 0.161, "600 K": 0.161}}, "dielectric_response": {"method": "Perturbation theory in r²SCAN+rVV10 by our DFT code, on one shifted k-point, with the ions' part from the harmonic modes at Γ. One soft mode can dominate that part in a cell.", "known_error": "These weren't checked against measurements, and defect levels in a quenched cell's gap can inflate them. In 99 chalcogenide cells the electronic constant was a median 6% above that of a method in VASP, and the static one 9%. In this cell, the program warned that the k-points may be too few for this response.", "electronic_dielectric_constant": 9.83, "static_dielectric_constant": 16.5, "mean_born_charges_e": {"Ge": 2.23, "Se": -1.5, "Te": -0.65}}, "run_times": ["r²SCAN+rVV10 relaxation, perturbation theory with a field and Allen–Feldman sums in our DFT code (100 atoms): 1,068 s on 16 vCPUs (AMD EPYC)."]}